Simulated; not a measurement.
{"formula": "Rb2Ca2NpO6", "space_group": "C2/m", "property": "orbital make-up of the electronic states", "method": {"name": "r²SCAN+U (U = 1 eV on Np), with Löwdin's projections of the states", "program": "dft", "known_error": "We haven't tested it with a U on an f shell, and without a U another choice of orbitals often changes a share by 10 to 60% of itself, and typically moves a centre by 0.1 eV, or by 0.3 for an early metal's d and 0.7 for a metal's p."}, "notes": ["The DFT code projects the states on free atoms' orbitals, made orthogonal by Löwdin's method, and our own script averages over energy, so counts and shares are approximate.", "A shell's centre is the mean energy of the middle 80% of its filled states, over all its element's atoms, and its marks are the means around their 10% and 90% points. Its count includes its share of the bonds, so a formally empty shell has one too.", "What a shell has below the lowest energy that is counted, as in the 2s bands of N, O and F, is left out, so its count can be short.", "Energies are from the valence-band top, and states are counted down to −12 eV, or −17 for Rb 4p. A shell may have gaps between its marks, so its centre is a mean and needn't be a level. Weight in a distant band can pull a mark far out, and the centre too.", "The U lowers the filled states of the shell that it acts on and raises the empty ones, so these figures depend on its size.", "In reality the 5f states of Np are much changed by spin–orbit coupling and by correlation, which are left out, so their figures are only a rough guide.", "The shares of the highest filled and the lowest empty state are means over any states that are degenerate with them. Those within 0.3 eV can differ, since a flatter band nearby can outweigh that state.", "The rest of the states lies in shells that aren't named, such as most elements' outer s, or in no orbital, as between the atoms. Most metals' empty p shells aren't projected on, so their neighbours' counts and shares take in part of that weight.", "The empty d shell of Ca is projected on for the shares, and not for the counts.", "The d shells of Ca and Np are wide enough to take in part of the neighbours' states, so their weight in the filled states can be too high.", "These states are calculated without spin–orbit coupling, which would split Rb 4p.", "The remaining notes are on the crystal's structure and ground state.", "The ground state's moments on neptunium are the spins alone, without the orbital moments that spin–orbit coupling brings. The real moments on neptunium, and their order, may be quite different, or they may vanish.", "With spin–orbit coupling a gap in r²SCAN+U is usually too narrow, so it needn't be nearer the real one than the gap without.", "r²SCAN+U can choose the wrong magnetic order, or give one to a crystal that really has none."], "caution": "The crystal's structure or ground state is in some doubt; see the notes after the results.", "structure": {"cell": {"a": 6.012, "b": 10.211, "c": 6.883, "beta": 107.99}, "sites": [["Rb", "4g", 0, 0.1741, 0], ["Ca", "4h", 0, 0.3358, 0.5], ["Np", "2c", 0, 0, 0.5], ["O", "4i", 0.2319, 0, 0.3307], ["O", "8j", 0.2043, 0.1514, 0.668]], "relaxed_in": "r²SCAN+U (U = 1 eV on Np)", "starting_structure": "a calculated one from the Alexandria database"}, "values": {"filled_shells": {"Rb 4p": {"electrons_per_atom": 6.0, "centre_eV": -9.87, "lower_mark_eV": -10.5, "upper_mark_eV": -9.5}, "Np 6d": {"electrons_per_atom": 1.7, "centre_eV": -2.71, "lower_mark_eV": -3.1, "upper_mark_eV": -2.2}, "Np 5f": {"electrons_per_atom": 3.5, "centre_eV": -1.07, "lower_mark_eV": -2.1, "upper_mark_eV": 0.0}, "O 2p": {"electrons_per_atom": 4.9, "centre_eV": -1.59, "lower_mark_eV": -2.8, "upper_mark_eV": -0.4}}, "shares_within_0.3_eV_of_the_valence_band_top_percent": {"Np 5f": 52, "O 2p": 41, "Ca 3d": 2, "the rest": 5}, "shares_within_0.3_eV_of_the_conduction_band_bottom_percent": {"Np 5f": 85, "O 2p": 11, "Ca 3d": 2, "the rest": 2}, "shares_of_the_highest_filled_state_percent": {"Np 5f": 94, "O 2p": 5, "the rest": 1}, "shares_of_the_lowest_empty_state_percent": {"Np 5f": 84, "O 2p": 8, "Ca 3d": 3, "the rest": 4}, "other_spins_edge_below_the_valence_band_top_eV": 0.14, "other_spins_edge_above_the_conduction_band_bottom_eV": 0.14, "top_and_bottom_have_opposite_spins": false}, "ground_state": {"method": "r²SCAN+U", "program": "dft", "energy_above_hull_meV_per_atom": 34, "magnetic_order": "ferromagnetic", "kind_of_order_is_decided_in_this_method": false}, "notes_on_the_results": {"notes": ["The highest energy at which Rb 4p holds most of the states is −9.39 eV, and the next band begins 6.15 eV above that.", "The remaining notes are on the crystal's structure and ground state.", "The magnetic order is undecided, since the lowest states are too close to rank with confidence.", "The electrons with a U may settle in several states, and this is the lowest that a search found in this cell."]}, "run_times": {"this_property": ["r²SCAN+U single point with density of states, 2 runs (11 atoms, 100 k-points, 1,089-point k-mesh for the density of states, spin-polarised): 38 to 76 s each on 16 vCPUs.", "Of these, the runs added for the analysis of the shells (methods run: r²SCAN+U) used 10 vCPU-minutes.", "Of these, the runs added for the analysis of the band edges (methods run: r²SCAN+U) used 20 vCPU-minutes.", "A calculation may also rest on runs that weren't added for it."]}}